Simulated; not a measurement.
{"formula": "NaBiW2O8", "space_group": "I-4", "property": "band gap under pressure", "method": {"name": "r²SCAN, from cells of slightly less and more volume with the shape and atoms relaxed, at 0 K", "program": "dft", "known_error": "In our tests of r²SCAN on nine mostly stiff crystals without moments, the gap's dE/d ln V was on average 1.0 eV from the measured one and its dE/dP 7 meV per GPa, though a soft crystal's error per GPa can be many times that."}, "notes": ["The slopes leave out spin–orbit coupling, which can change them.", "The remaining notes are on the crystal's structure and ground state.", "With spin–orbit coupling a gap in r²SCAN is usually too narrow, so it needn't be nearer the real one than the gap without."], "caution": "Some of these results are doubtful; see the notes after them.", "values": {"gap_slope_with_pressure_meV_per_GPa": -37.2, "gap_slope_with_log_volume_eV": 2.95, "least_direct_gap_slope_with_log_volume_eV": null, "hydrostatic_bulk_modulus_GPa": 79.3}, "structure": {"cell": {"a": 5.277, "c": 11.406}, "sites": [["Na", "2a", 0, 0, 0], ["Bi", "2c", 0, 0.5, 0.25], ["W", "2b", 0, 0, 0.5], ["W", "2d", 0, 0.5, 0.75], ["O", "8g", 0.1497, 0.238, 0.4123], ["O", "8g", 0.1572, 0.7395, 0.834]], "relaxed_in": "r²SCAN", "starting_structure": "a calculated one from the Materials Project"}, "ground_state": {"method": "r²SCAN", "program": "dft", "energy_above_hull_meV_per_atom": 0, "band_gap_eV": 3.44, "band_gap_with_spin_orbit_eV": 2.92, "magnetic_order": "none"}, "notes_on_the_results": {"notes": ["With 2% less and more volume (steps of 0.02 in ln V), and the shape and atoms relaxed, the pressure changes by +1.66 and −1.51 GPa, which is a bulk modulus of 79.3 GPa. Each 1% of volume changes a by 0.29% and c by 0.42%.", "The r²SCAN gap changes by −63 meV when squeezed and by +55 meV when stretched, so dE/d ln V is 2.95 eV and dE/dP is −37.2 meV per GPa.", "The least direct gap changes by −18 meV when squeezed and by +7 meV when stretched. Those make no single slope. The squeezed side alone gives a dE/d ln V of 0.92 eV and the stretched side 0.37, and neither counts as a result.", "The remaining notes are on the crystal's structure and ground state.", "Without spin–orbit coupling, a wide gap in r²SCAN of an oxide of Bi is typically within about 10% of the measured edge of absorption."]}, "run_times": {"this_property": ["r²SCAN relaxation in a fixed cell, 5 runs (12 atoms, 245 k-points): from 10 s (1 step) to 31 s (4 steps) on 16 vCPUs, summing to 74 s.", "r²SCAN single point with band energies, 3 runs (12 atoms, 75 k-points, bands at 27 k-points): 15 to 27 s each on 4 vCPUs (Intel Xeon), summing to 58 s.", "Together these used 24 vCPU-minutes."]}}